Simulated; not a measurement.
{"formula": "LaAlWO6", "space_group": "P312", "property": "refractive index and optical absorption", "method": {"name": "r²SCAN by independent particles, moved to HSE06's gap, without excitons, local fields, phonons or spin–orbit coupling", "program": "dft", "known_error": "In our tests on 54 crystals with direct gaps over 1.2 eV, it missed the refractive index measured below the gap by 3% on average, while Abbe numbers were about a quarter too high, and absorption near the edge was often only half the measured."}, "notes": ["If p, d or f levels of W form a band edge, spin–orbit coupling mixes them, which can brighten a weak or forbidden transition, though not one that parity forbids, and can shrink the spread between polarisations. r²SCAN misplaces the f levels of La, so the transitions from or to them are unreliable.", "The onsets share the error of HSE06's gap. In our tests on 35 oxides of early transition metals to which it gave over 4 eV, HSE06's gap was always wider than the measured one, mostly an edge of absorption, by 1.0 eV on average.", "The remaining notes are on the crystal's structure and ground state.", "In a wide-gap oxide of Ti, V, Nb, Ta, Mo or W, the gap in r²SCAN is typically 0 to 15% below the measured edge of absorption, by our tests."], "caution": "Some of these results are doubtful; see the notes after them.", "values": {"refractive_index_at_long_wavelengths": 2.03, "electronic_permittivity": 4.14, "refractive_index_at_589_nm": 2.08, "refractive_index_at_589_nm_by_polarisation": {"across c": 2.09, "along c": 2.08}, "birefringence_at_long_wavelengths": 0.01, "birefringence_at_589_nm": 0.008, "abbe_number": 29, "onset_of_direct_absorption_at_1_per_μm_eV": 4.98, "onset_above_band_gap_eV": 0.38, "onset_of_direct_absorption_at_10_per_μm_eV": 5.19, "direct_absorption_at_589_nm_per_μm": 0, "efficiency_of_an_ideal_solar_cell_0.5_μm_thick_by_direct_absorption_percent": 0.0}, "structure": {"cell": {"a": 5.065, "c": 5.185}, "sites": [["La", "1a", 0, 0, 0], ["Al", "1d", "1/3", "2/3", 0.5], ["W", "1f", "2/3", "1/3", 0.5], ["O", "6l", 0.002, 0.3804, 0.7057]], "relaxed_in": "r²SCAN", "starting_structure": "a calculated one from the Alexandria database"}, "ground_state": {"method": "r²SCAN", "program": "dft", "energy_above_hull_meV_per_atom": 41, "magnetic_order": "none"}, "notes_on_the_results": {"notes": ["Every transition is moved up by 1.06 eV, which makes the least direct gap 4.60 eV, as in HSE06. That is also its band gap.", "The transition across r²SCAN's least direct gap, at Γ, is forbidden or nearly so: its Kane energy 2|p|²/m is under 0.01 eV. The first transition at that point whose mean Kane energy is 1 eV or more lies 1.04 eV higher.", "Direct absorption that is under 1 per μm, but can still matter in a thick piece, begins at the least direct gap of 4.60 eV.", "Some polarisation reaches 1 per μm at 4.94 eV, and at 5.05 eV all of them do, a spread of 0.11 eV. By axis, it is first reached at 5.05 eV across c and 4.94 eV along c.", "Up to 12 eV, the mean ε₂, smoothed, has peaks of 7.3 at 5.8 eV, 3.4 at 8.4 eV and 5.4 at 11.0 eV.", "Spin–orbit coupling, which is left out, narrows the least direct gap by 0.07 eV, and may move the onsets by as much."]}, "run_times": {"this_property": ["HSE06 single point with band energies (9 atoms, 4×4×4 k-mesh, bands at 2 k-points): 16 s on 16 vCPUs (AMD EPYC).", "r²SCAN single point with independent-particle optics, 2 runs (9 atoms, 150 k-points): 13 s (1 k-point for the optics, 33 empty bands) and 12 min (44 empty bands) on 4 vCPUs (AMD EPYC).", "Together these used 54 vCPU-minutes."]}}